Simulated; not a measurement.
{"formula": "SrCa3Te4", "space_group": "Cmmm", "property": "point defect", "of": {"defect": "interstitial Ca"}, "method": {"name": "DD-RSH-CAM supercell at one k-point, with the atoms held where r²SCAN+rVV10 left them after a search in PBEsol, and corrected for its size", "program": "VASP 6.6.1, with our DFT code for the band gap and the permittivities, and pydefect 0.10.1 for the correction"}, "notes": ["Charges from +2 to 0 were calculated, in a supercell of 48 atoms whose images lie 12.0 Å apart. There, at one mean-value k-point, away from Γ, VASP relaxed six defect structures with PBEsol, and then, with r²SCAN+rVV10, the best at each charge that the defect held. A relaxation stops, often at its first step in the second functional, once it is predicted to gain under 4 meV more in the first or 8 meV in the second, and that gain is counted. One that runs out of steps may have up to 50 meV left. The size correction (after Kumagai and Oba) uses a static permittivity of 11.2.", "Only its likeliest places were calculated, so a lower one may have been missed. Only the nearest neighbours are listed, so longer bonds may be left out.", "A shallow level's depth isn't the hybrid's own, since the model takes its mass and permittivity from the study in r²SCAN.", "The remaining notes are on the crystal's structure and ground state.", "The gap in r²SCAN+rVV10 is typically 20 to 30% too narrow, by our tests.", "With spin–orbit coupling a gap in r²SCAN+rVV10 is usually too narrow, so it needn't be nearer the real one than the gap without."], "caution": "Some of these results are doubtful; see the notes after them.", "values": {"host_band_gap_eV": 2.76, "stable_charges": [2, 1, 0], "further_charges_may_be_stable": true, "transition_levels": [{"charges": "+2/+1", "above_valence_band_eV": 2.59, "below_conduction_band_eV": 0.17, "kind": "shallow donor"}, {"charges": "+1/0", "above_valence_band_eV": 2.71, "below_conduction_band_eV": 0.04, "kind": "shallow donor"}]}, "structure": {"cell": {"a": 9.095, "b": 12.858, "c": 4.545}, "sites": [["Sr", "2a", 0, 0, 0], ["Ca", "2b", 0.5, 0, 0], ["Ca", "4f", 0.25, 0.25, 0.5], ["Te", "4h", 0.2586, 0, 0.5], ["Te", "4i", 0, 0.2543, 0]], "relaxed_in": "r²SCAN+rVV10", "starting_structure": "a calculated one from the Alexandria database"}, "ground_state": {"method": "r²SCAN+rVV10", "program": "our DFT code", "energy_above_hull_meV_per_atom": 9, "magnetic_order": "none"}, "notes_on_the_results": {"notes": ["VASP then ran DD-RSH-CAM on two of the defect's structures and on the perfect cell, with the atoms held. Those are the states that were stable in r²SCAN or might become so, and the hybrid hasn't tested any other charge. The valence-band top is the perfect cell's highest level, moved by r²SCAN's step from its k-point to the true top, and the gap of 2.8 eV is DD-RSH-CAM's by our DFT code. These values leave out spin–orbit coupling, which narrows the ground state's gap by 0.27 eV. DD-RSH-CAM's share of exact exchange falls from 100% at short range to 17% at long range, which is the inverse of the crystal's electronic permittivity, and is half way between at 0.4 Å.", "As the Fermi level rises through the gap, the defect's charge goes from +2 to +1, then 0. (+2/+1) is shallow: no deeper state of its electron was found, and a hydrogen-like model with a calculated band mass of 0.39 free-electron masses binds it by roughly 0.17 eV. (+1/0) is shallow: no deeper state of its electron was found, and a hydrogen-like model with a calculated band mass of 0.39 free-electron masses binds it by roughly 0.042 eV. No negative state was found to be stable in the gap.", "Counting from the valence-band top, the study from r²SCAN+rVV10's energies, in HSE06's gap of 2.3 eV, has (+2/+1) shallow, about 0.17 eV from the conduction-band bottom by a hydrogen-like model; (+1/0) shallow, about 0.042 eV from the conduction-band bottom by a hydrogen-like model.", "At a charge of +2, it has 4 Te at 2.84 Å and 4 Ca at 3.25 to 3.28 Å.", "In DD-RSH-CAM some of the charge is in a band at a charge of +1, so that state is left out.", "No run was made at a negative charge, since the search stops where PBEsol shows no level of the defect's own for more electrons, so such a state isn't ruled out.", "These further numbers aren't settled. A state at a charge of +1 isn't counted, since some of the charge is in a band. If it is counted, then by DD-RSH-CAM's own states, at +2 and +1, (+2/+1) lies 0.44 eV below the conduction-band bottom. The energy of so spread an electron depends on the cell. At its one k-point, the perfect crystal's lowest empty level lies 0.32 eV above the conduction-band bottom, and the electron gains up to 0.27 eV by exchange with itself."], "on_the_method": {"known_error": "This sort of defect wasn't checked systematically, but donors' levels deeper than 0.1 eV were 0.4 eV from measured ones on average, and anion vacancies' 0.2 eV."}}, "run_times": {"this_property": ["Our DFT code, r²SCAN DFPT permittivity and Born charges with their ground state (8 atoms, 54 k-points, further k-points of its own for the field's response): 34 s on 16 vCPUs (AMD EPYC).", "Our DFT code, RPA@r²SCAN dielectric matrix at one q-point with its ground state (8 atoms, 2 k-points, 1,109 empty bands, 150 eV screening cutoff): 18 s on 16 vCPUs (Intel Xeon).", "Our DFT code, DD-RSH-CAM single point (8 atoms, 45 k-points): 82 s on 16 vCPUs (Intel Xeon).", "Our DFT code, DD-RSH-CAM's screened stand-in single point with band energies (8 atoms, 45 k-points, bands at 1 k-point): 40 s on 16 vCPUs (Intel Xeon).", "Our DFT code, r²SCAN single point, 2 runs (8 atoms): 9 s (32 k-points) and 18 s (128 k-points) on 4 vCPUs (AMD EPYC).", "Our DFT code, r²SCAN single point with band energies, 2 runs (8 atoms, 32 k-points): 10 s (bands at 15 k-points) and 16 s (bands at 63 k-points) on 4 vCPUs (AMD EPYC).", "Our DFT code, HSE06 single point with band energies (8 atoms, 45 k-points, bands at 1 k-point): 47 s on 16 vCPUs (Intel Xeon).", "Our DFT code, r²SCAN single point with band energies (8 atoms, 105 k-points, bands at 4 k-points): 10 s on 4 vCPUs (Intel Xeon).", "Our DFT code, r²SCAN DFPT Γ-point phonons, permittivity and Born charges with their ground state (8 atoms, 54 k-points, further k-points of its own for the field's response): 1.9 min on 16 vCPUs (Intel Xeon).", "pydefect, finite-size charge corrections, 7 runs: 2 s each on 4 vCPUs, summing to 14 s.", "Its runs, timed or not, include those on the perfect crystal, and the semilocal search for the defect's structures."]}}